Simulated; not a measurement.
{"formula": "MgGaAlTe2Se2", "space_group": "P1", "property": "Pockels effect", "method": {"name": "r²SCAN perturbation theory for χ⁽²⁾, the Raman tensors and the Born charges, and r²SCAN+rVV10 finite displacements for the vibrations at Γ, in a clamped cell at 0 K and at low optical frequency", "program": "The DFT code, with our own scripts for combining those by Veithen, Gonze and Ghosez's formula", "known_error": "In our tests on ten bulk crystals with gaps over 1.5 eV in r²SCAN, a main entry was typically 16% from the measured one and 0.6 to 1.3 times it, but three or four times off against films of AlN and GaN, and other entries were rougher."}, "notes": ["r is in Voigt's notation, with x along a, y along b and z normal to both. Symmetry gives the entries that aren't listed, and all change sign in the inverted crystal.", "Each largest value is over all polarisations of the light and directions of the field. The field's sense, which isn't given, is the one that makes r positive, and its parts' signs follow that.", "A field E changes the refractive index n by −n³rE/2.", "The electrons' and the ions' parts are given for the six largest entries only.", "The values leave out spin–orbit coupling.", "The remaining notes are on the crystal's structure and ground state.", "The gap in r²SCAN+rVV10 is typically 20 to 30% too narrow, by our tests."], "structure": {"cell": {"a": 5.929, "b": 5.993, "c": 6.935, "alpha": 114.31, "beta": 114.51, "gamma": 90.22}, "sites": [["Mg", "1a", 0, 0, 0], ["Ga", "1a", 0.5007, 0.4612, 0.0058], ["Al", "1a", 0.7255, 0.2263, 0.5034], ["Te", "1a", 0.1303, 0.5826, 0.7235], ["Te", "1a", 0.8858, 0.8428, 0.2822], ["Se", "1a", 0.3891, 0.3687, 0.2694], ["Se", "1a", 0.5996, 0.1052, 0.7407]], "relaxed_in": "r²SCAN+rVV10", "starting_structure": "a calculated one from the Open Quantum Materials Database"}, "values": {"largest_r_pm_per_V": 6.61, "largest_n3r_pm_per_V": 110, "largest_n3r_over_the_permittivity_along_the_field_pm_per_V": 12.2, "of_the_largest_r": {"light_polarised": "at θ = 52° from z and φ = −60° from x", "field": "at θ = 54° from z and φ = −47° from x", "electrons_part_pm_per_V": 5.36, "ions_part_pm_per_V": 1.25, "clamped_permittivity_along_the_field": 9.03, "vibrations_that_give_most": [{"frequency_cm-1": 71, "part_pm_per_V": 0.91, "kinetic_energy": "51% on Te and 33% on Se"}, {"frequency_cm-1": 99, "part_pm_per_V": 0.55, "kinetic_energy": "44% on Te, 31% on Se and 14% on Ga"}, {"frequency_cm-1": 209, "part_pm_per_V": -0.34, "kinetic_energy": "64% on Ga and 31% on Te"}]}, "r_pm_per_V": {"r41": -4.0, "r52": -3.87, "r63": -3.42, "r43": -1.72, "r22": -1.48, "r32": -1.27, "r23": 1.13, "r42": 0.85, "r21": 0.72, "r33": 0.54, "r13": -0.51, "r11": -0.41, "r62": 0.37, "r12": 0.25, "r51": -0.25, "r31": 0.23, "r53": -0.11, "r61": -0.09}, "electrons_parts_pm_per_V": {"r41": -3.27, "r52": -3.32, "r63": -3.49, "r43": -1.19, "r22": -1.12, "r32": -1.1}, "ions_parts_pm_per_V": {"r41": -0.72, "r52": -0.55, "r63": 0.07, "r43": -0.53, "r22": -0.36, "r32": -0.18}, "refractive_indices_for_light_polarised": {"at θ = 82° from z and φ = −174° from x": 2.477, "at θ = 71° from z and φ = 93° from x": 2.496, "at θ = 20° from z and φ = −62° from x": 2.573}}, "ground_state": {"method": "r²SCAN+rVV10", "program": "dft", "energy_above_hull_meV_per_atom": 45, "magnetic_order": "none"}, "notes_on_the_results": {"notes": ["The electrons' response keeps r²SCAN's own gap, which is about 2.2 eV on its k-mesh, though a mesh can miss the band edges. The cell is clamped, as above its acoustic resonances, so the part that a piezoelectric strain adds is left out.", "The product n³r is largest for about the same light and field as r.", "The ratio of n³r to the clamped permittivity along the field is largest for about the same light and field as r."]}, "run_times": {"this_property": ["r²SCAN DFPT Raman tensors and χ⁽²⁾ with their ground state (7 atoms, 4×4×4 k-mesh, 180-point k-mesh for the density and further k-points of its own for the field's response): 3.3 min on 16 vCPUs (AMD EPYC).", "r²SCAN+rVV10 finite-difference Γ-point phonons with their ground state (7 atoms, 96 k-points): 96 s on 16 vCPUs (AMD EPYC).", "r²SCAN DFPT permittivity and Born charges with their ground state (7 atoms, 96 k-points, further k-points of its own for the field's response): 27 s on 16 vCPUs (AMD EPYC).", "Together these used 86 vCPU-minutes."]}}